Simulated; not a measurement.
{"material": "amorphous Si₂₉Sn₂₉In₂₆Zn₁₆ oxide", "family": "amorphous oxide semiconductors", "design": {"base": "In", "second": "Sn", "second_percent": 29, "third": "Zn", "third_percent": 16, "fourth": "Si", "fourth_percent": 29}, "nominal_atomic_percent": {"In": 9.59, "O": 63.1, "Si": 10.7, "Sn": 10.7, "Zn": 5.9}, "method": "One cell of this glass, which learned potentials quenched from the melt and DFT then relaxed. One cell's values scatter about the glass's. Springs kept the hot anions from pairing. So fast a quench leaves more disorder than a real glass has, and the composition may really crystallise or unmix. VASP then calculated the cells in r²SCAN+rVV10 at one k-point, without spin. A cell counts as relaxed if no force is over 0.15 eV/Å. A learned potential proposes how the ions follow a strain or a field, and directions in which it slides are pinned. That can leave one cell's modulus a fifth too high. The moduli are Voigt's averages, an upper bound. Neighbours are counted within 1.32 times the cation's usual distance to its three nearest anions, and their means are over the cations. The mean bond length averages each kind of bond's median. The formation energy is from the elements' crystals and molecules, whose runs had their own cutoff and k-meshes, with no correction. The electrons' responses are plain r²SCAN's. The spectrum is of independent electrons on a finer mesh, with the empty bands raised by HSE06's shift. Tauc's line is fitted where α is 30,000 to 200,000 per cm, and no gap is given where it ends well below the cells' lowest transitions. The index is at 633 nm, from ε∞ in a finite field, with that spectrum's dispersion.", "check_against_measurements": {"summary": "Against measurements on dense films and bulk glasses of oxides and oxynitrides, this method's mean error, and its root-mean-square error in a change, were: density 1% low and 5% (45 cases); Young's modulus 18% low and 21% (29 cases); index 1% high and 3% (34 cases); dielectric constant κ 3% low and 37% (76 cases); Tauc gap 13% low and 23% (31 cases, and 1 with no value). Over amorphous materials of all sorts, they were 1% high and 2% for 50 bond lengths, and 1% high and 13% for 53 coordination numbers. No formation energy or thermal conductivity was compared.", "properties": {"density": {"bar": "met", "least_change_taken_as_resolved": "12%"}, "Young's modulus": {"bar": "missed, with an error in a change of 21% (23% among films), against a bar of 11% and 64% for predicting no change", "least_change_taken_as_resolved": "26%"}, "refractive index": {"bar": "missed, with an error in a change of 4.1% among films, against a bar of 3.5% and 19% for predicting no change", "least_change_taken_as_resolved": "7%"}, "dielectric constant κ": {"bar": "missed, with an error in a change of 37% (45% among films), against a bar of 15% and 90% for predicting no change", "least_change_taken_as_resolved": "57%"}, "mean bond length": {"bar": "missed, with an error in a change of 2.7% among films, against a bar of 2% and 22% for predicting no change", "least_change_taken_as_resolved": "4%"}, "mean coordination number": {"bar": "missed, with an error in a change of 13% (15% among films), against a bar of 10% and 69% for predicting no change", "least_change_taken_as_resolved": "17%"}}}, "atoms_in_the_cell": {"In": 10, "O": 65, "Si": 11, "Sn": 11, "Zn": 6}, "density_g_per_cm3": 5.376, "youngs_modulus_gpa": 107.935, "mean_coordination": 4.921, "mean_bond_length_angstrom": 1.97, "formation_energy_ev_per_atom": -2.099, "bulk_modulus_gpa": 96.586, "shear_modulus_gpa": 41.079, "failures": [], "structure_from_the_learned_potential": {"cubic_cell_side_angstrom": 10.938, "positions_angstrom": {"In": [[3.307, 5.948, 5.48], [8.538, 5.644, 9.759], [0.036, 10.619, 10.494], [5.706, 8.158, 3.275], [5.485, 10.155, 9.565], [0.218, 6.713, 0.4], [9.956, 8.096, 8.394], [9.17, 3.829, 2.186], [10.756, 10.286, 2.679], [10.931, 3.366, 5.49]], "O": [[2.823, 0.445, 3.73], [0.212, 9.843, 5.288], [1.407, 5.646, 8.513], [7.0, 4.821, 6.488], [5.541, 7.916, 6.915], [8.844, 2.7, 5.428], [1.853, 3.629, 10.257], [0.641, 8.342, 9.704], [6.649, 2.384, 0.103], [1.869, 7.163, 4.141], [9.009, 9.021, 6.332], [4.478, 0.94, 8.858], [1.98, 5.309, 2.064], [3.444, 1.539, 0.529], [5.665, 2.933, 7.548], [4.128, 1.394, 6.102], [4.434, 6.549, 3.866], [4.891, 6.766, 1.475], [6.437, 8.197, 10.0], [9.568, 0.456, 7.101], [9.218, 2.959, 0.162], [6.471, 1.675, 4.772], [4.47, 5.329, 7.618], [0.373, 3.329, 1.351], [10.24, 4.524, 7.115], [2.216, 2.948, 3.321], [9.245, 9.92, 9.217], [1.805, 10.683, 9.419], [3.821, 8.99, 2.755], [4.597, 4.554, 10.316], [0.193, 7.156, 6.882], [7.711, 5.089, 3.11], [2.899, 7.48, 6.759], [6.304, 9.85, 4.515], [4.635, 4.211, 5.411], [6.845, 10.565, 0.222], [0.297, 1.835, 9.998], [1.403, 10.466, 1.29], [9.819, 5.904, 1.748], [7.006, 5.605, 0.184], [10.206, 8.379, 3.227], [1.938, 7.732, 0.875], [9.27, 7.528, 10.501], [7.481, 8.096, 2.074], [3.066, 2.813, 8.154], [8.211, 1.349, 9.147], [1.32, 1.855, 5.596], [3.529, 6.857, 9.734], [0.247, 1.183, 3.347], [3.982, 9.667, 0.078], [1.501, 4.967, 5.943], [8.824, 0.175, 4.631], [5.261, 3.574, 2.269], [8.196, 1.999, 2.825], [5.129, 0.498, 2.607], [10.538, 4.912, 10.238], [3.897, 9.227, 8.421], [3.942, 9.68, 5.755], [10.84, 4.127, 3.579], [7.06, 10.361, 7.718], [8.486, 6.741, 7.961], [9.541, 10.133, 0.973], [7.935, 3.799, 8.992], [7.308, 7.425, 4.716], [9.732, 6.356, 4.84]], "Si": [[4.384, 1.929, 7.574], [7.934, 2.62, 10.122], [9.731, 10.423, 5.797], [4.024, 8.59, 6.916], [1.222, 4.003, 2.591], [1.658, 1.554, 4.049], [5.489, 4.374, 6.791], [0.596, 5.565, 7.151], [8.066, 1.654, 4.421], [8.474, 0.064, 8.264], [0.161, 3.39, 10.658]], "Sn": [[4.724, 0.195, 4.644], [7.991, 8.937, 0.297], [3.02, 7.071, 2.442], [0.229, 7.795, 4.939], [8.727, 6.863, 3.146], [2.428, 1.626, 9.743], [3.092, 4.843, 9.067], [2.599, 8.696, 9.938], [5.357, 6.529, 10.489], [6.996, 8.913, 6.126], [3.387, 10.732, 1.716]], "Zn": [[8.264, 6.204, 6.104], [4.767, 3.004, 0.546], [8.334, 3.544, 7.132], [6.732, 1.085, 1.604], [6.111, 5.231, 2.039], [5.396, 3.19, 4.032]]}}, "structure_relaxed_by_dft": {"cubic_cell_side_angstrom": 10.902, "positions_angstrom": {"In": [[3.239, 5.957, 5.321], [8.506, 5.613, 9.709], [0.014, 10.585, 10.422], [5.699, 8.137, 3.178], [5.451, 10.124, 9.518], [0.212, 6.664, 0.369], [9.904, 8.065, 8.335], [9.105, 3.808, 2.164], [10.664, 10.281, 2.638], [10.898, 3.359, 5.429]], "O": [[2.808, 0.427, 3.719], [0.251, 9.803, 5.311], [1.449, 5.607, 8.46], [7.057, 4.761, 6.436], [5.582, 7.858, 6.868], [8.845, 2.675, 5.384], [1.805, 3.563, 10.208], [0.617, 8.332, 9.629], [6.58, 2.414, 0.15], [1.86, 7.148, 4.047], [8.992, 8.99, 6.311], [4.395, 0.913, 8.74], [1.964, 5.276, 1.987], [3.402, 1.515, 0.523], [5.699, 2.91, 7.565], [4.131, 1.529, 5.981], [4.449, 6.476, 3.753], [4.9, 6.802, 1.372], [6.411, 8.156, 9.917], [9.537, 0.471, 7.088], [9.165, 2.935, 0.149], [6.463, 1.666, 4.775], [4.872, 5.38, 8.118], [0.355, 3.269, 1.321], [10.229, 4.486, 7.103], [2.199, 2.934, 3.305], [9.162, 9.874, 9.17], [1.793, 10.642, 9.338], [3.791, 8.95, 2.733], [4.421, 4.525, 10.568], [0.215, 7.128, 6.843], [7.662, 5.067, 3.075], [2.972, 7.391, 6.715], [6.29, 9.827, 4.43], [4.587, 4.373, 5.698], [6.804, 10.534, 0.194], [0.245, 1.799, 9.904], [1.361, 10.468, 1.272], [9.783, 5.869, 1.716], [6.962, 5.526, 0.146], [10.146, 8.377, 3.218], [1.874, 7.755, 0.867], [9.239, 7.488, 10.449], [7.477, 8.071, 2.019], [3.089, 2.886, 8.109], [8.11, 1.328, 9.135], [1.327, 1.846, 5.6], [3.443, 6.822, 9.772], [0.224, 1.181, 3.369], [3.946, 9.65, 0.065], [1.487, 4.948, 5.871], [8.801, 0.146, 4.614], [5.21, 3.578, 2.485], [8.181, 1.949, 2.793], [5.102, 0.492, 2.565], [10.495, 4.875, 10.17], [3.908, 9.131, 8.401], [4.015, 9.703, 5.797], [10.791, 4.123, 3.53], [7.01, 10.348, 7.632], [8.446, 6.708, 7.911], [9.476, 10.108, 0.936], [7.891, 3.775, 8.949], [7.296, 7.402, 4.657], [9.724, 6.315, 4.793]], "Si": [[4.372, 1.972, 7.499], [7.849, 2.614, 10.099], [9.727, 10.393, 5.788], [4.07, 8.532, 6.889], [1.203, 3.971, 2.539], [1.653, 1.537, 4.051], [5.588, 4.451, 6.996], [0.614, 5.532, 7.113], [8.049, 1.63, 4.393], [8.409, 0.073, 8.224], [0.109, 3.335, 10.596]], "Sn": [[4.733, 0.228, 4.596], [7.948, 8.901, 0.241], [3.034, 7.033, 2.333], [0.228, 7.77, 4.895], [8.697, 6.83, 3.107], [2.427, 1.611, 9.674], [3.085, 4.812, 9.148], [2.572, 8.667, 9.891], [5.346, 6.439, 10.327], [6.984, 8.898, 6.04], [3.347, 10.69, 1.705]], "Zn": [[8.261, 6.178, 6.055], [4.675, 2.971, 0.781], [8.378, 3.484, 7.114], [6.724, 1.064, 1.601], [6.027, 5.22, 2.024], [5.367, 3.307, 4.288]]}}, "run_times": ["melt and quench on the learned potential PET-MAD-S 1.6 (with VASP's single points, to correct its pressure), 6 runs (103 atoms): 2,351 to 5,171 s each on 16 vCPUs (AMD EPYC, Intel Xeon).", "r²SCAN+rVV10 relaxation in VASP, 6 runs (103 atoms): 1,048 to 3,231 s each on 16 vCPUs (AMD EPYC, Intel Xeon).", "r²SCAN response to a field in VASP, 4 runs (103 atoms): 1,147 to 2,666 s each on 16 vCPUs (AMD EPYC, Intel Xeon).", "r²SCAN+rVV10 force constants in VASP, 4 runs (103 atoms): 1,266 to 1,568 s each on 16 vCPUs (AMD EPYC, Intel Xeon).", "r²SCAN+rVV10 elastic constants in VASP, 6 runs (103 atoms): 1,893 to 3,311 s each on 16 vCPUs (AMD EPYC, Intel Xeon).", "HSE06 levels in VASP, 4 runs (103 atoms): 300 to 370 s each on 16 vCPUs (AMD EPYC, Intel Xeon).", "r²SCAN optical spectrum in VASP, 4 runs (103 atoms): 1,220 to 2,668 s each on 16 vCPUs (AMD EPYC, Intel Xeon)."]}